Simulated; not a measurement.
{"formula": "La2GaN3", "space_group": "C2/c", "property": "surface energy and band edges", "of": {"face": "(0 0 1)", "termination": "N, with La at 0.55 Å beneath it as cut"}, "method": {"name": "r²SCAN on a slab, with HSE06 for the band edges that are marked so", "program": "dft", "known_error": "In our tests on ten faces, ionisation energies were on average 0.4 eV off in HSE06 and 0.8 in r²SCAN, and up to 1.1 and 1.7 too low (MgO), and seven faces' affinities 0.3 and 0.4 eV off on average, and up to 0.9 and 1.2; the surface energy is untested."}, "notes": ["The band edges are the crystal's own, and leave out the face's states in the gap.", "The cut breaks 19.2 La–N (2.46 to 2.59 Å) bonds per nm², for the two new faces together.", "The slab is bare and stoichiometric. A learned potential (PET-OMat) chose its cut and starting positions, from which r²SCAN relaxed it, with its middle held. A reconstruction may have been missed.", "The remaining notes are on the crystal's structure and ground state.", "The gap in r²SCAN is typically 20 to 30% too narrow, by our tests."], "structure": {"cell": {"a": 5.714, "b": 10.932, "c": 11.993, "beta": 93.48}, "sites": [["La", "8f", 0.2391, 0.1053, 0.4252], ["La", "8f", 0.2395, 0.2068, 0.8491], ["Ga", "8f", 0.2308, 0.4985, 0.3372], ["N", "4e", 0, 0.5982, 0.25], ["N", "4e", 0, 0.9926, 0.25], ["N", "8f", 0.1741, 0.3229, 0.3703], ["N", "8f", 0.2176, 0.1005, 0.0286]], "relaxed_in": "r²SCAN", "starting_structure": "a calculated one from the Materials Project", "slab": {"atoms": 48, "thickness_A": 23.9, "surface_cell": {"a": 5.71, "b": 6.17, "gamma": 62.4}}}, "values": {"surface_energy_J_per_m2": 1.37, "ionisation_energy_eV": 4.19, "electron_affinity_eV": 2.1, "ionisation_energy_hse06_eV": 4.59, "electron_affinity_hse06_eV": 1.96, "gap_at_face_eV": 1.91, "filled_surface_states_above_valence_top_eV": 0.17, "tensile_surface_stress_averaged_over_directions_N_per_m": 1.1, "outer_atoms_move_out_from_slab_middle_A": {"N": -0.21}}, "ground_state": {"method": "r²SCAN", "program": "dft", "energy_above_hull_meV_per_atom": 0, "magnetic_order": "none"}, "run_times": {"this_property": ["The learned potential PET-OMat, first guess at the structure, which DFT may not use (24 atoms): 13 s on 4 vCPUs (AMD EPYC).", "The learned potential PET-OMat, screening and relaxations of candidate slabs, 4 runs: from 64 s (at most 128 atoms, 1 face) to 6.9 min (at most 128 atoms, 16 faces) on 16 vCPUs, summing to 15 min.", "r²SCAN relaxation in a fixed cell, 8 runs (cell with vacuum): from 17 s (24 atoms, 9 k-points, 7 steps) to 2.4 min (144 atoms, 4 k-points, 6 steps) on 16 vCPUs (AMD EPYC), summing to 6.5 min.", "r²SCAN single point, 11 runs (cell with vacuum): from 10 s (24 atoms, 16 k-points) to 85 s (144 atoms, 4 k-points) on 16 vCPUs (AMD EPYC), summing to 5.4 min.", "r²SCAN single point, 4 runs (24 atoms): from 16 s (6 k-points, cell with vacuum) to 28 s (40 k-points) on 4 vCPUs (AMD EPYC), summing to 92 s.", "r²SCAN single point with band energies, 4 runs (cell with vacuum): from 48 s (48 atoms, 16 k-points, bands at 29 k-points) to 2.7 min (144 atoms, 4 k-points, bands at 12 k-points) on 16 vCPUs (AMD EPYC), summing to 6.0 min.", "r²SCAN single point with band energies, 2 runs (24 atoms, bands at 1 k-point): 17 s (30 k-points) and 17 s (24 k-points) on 4 vCPUs (AMD EPYC).", "HSE06 single point with band energies (24 atoms, 30 k-points, bands at 3 k-points): 36 s on 16 vCPUs (AMD EPYC).", "HSE06 single point, 4 runs (cell with vacuum): from 27 s (24 atoms, 6 k-points) to 2.3 min (96 atoms, 2 k-points) on 16 vCPUs (AMD EPYC), summing to 6.0 min.", "Together these used 11 vCPU-hours.", "These runs were for 4 cuts of its faces together."]}}